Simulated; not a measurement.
{"formula": "BiSn4TeSe2", "space_group": "P2/m", "property": "relaxed structure and formation energy", "method": {"name": "r²SCAN+rVV10", "program": "dft"}, "notes": ["A learned potential took the relaxation's first steps, and DFT finished it. No distortion of lower symmetry was looked for, except any that an order of spins or orbitals brings, so the crystal may be unstable against one.", "The values with spin–orbit coupling rest on a further run, with no atom moved. All the others leave it out.", "The hull is built from a list of measured and predicted phases of these elements, in the same method. Most of those were relaxed by a learned potential and then loosely by DFT, which in a few left the potential's cell as it was.", "Without spin–orbit coupling, which lowers free atoms of Tl, Pb, Bi and Po, the cohesive energy is too high.", "The states at the Fermi level are averaged over about 0.1 eV.", "A label such as Sn1 counts that element's sites, in the structure's order.", "Our list of phases has no other structure of this formula, so none was compared."], "values": {"formation_energy_eV_per_atom": -0.215, "energy_above_hull_meV_per_atom": 95, "cohesive_energy_eV_per_atom": 3.25, "band_gap_eV": 0.0, "states_at_fermi_level_per_eV_per_atom": 0.45, "unenhanced_sommerfeld_coefficient_mJ_per_K2_per_mol_of_atoms": 1.06, "density_g_per_cm3": 7.0, "volume_Å3_per_atom": 28.75, "magnetic_order": "none", "formation_energy_with_spin_orbit_eV_per_atom": -0.206, "band_gap_with_spin_orbit_eV": 0.0, "states_at_fermi_level_with_spin_orbit_per_eV_per_atom": 0.43, "dimensions_of_bonding": 3, "is_polar": false, "nearest_neighbours_Å": {"Sn–Se": 2.99, "Bi–Sn": 3.1, "Sn–Te": 3.12}, "neighbours": {"Bi": "6 Sn (4 at 3.10 and 2 at 3.11 Å) [octahedron]", "Sn1": "3 Se (2 at 3.00 and 1 at 3.01 Å), 1 Bi at 3.11 Å and 2 Te at 3.13 Å", "Sn2": "3 Se (1 at 2.99 and 2 at 3.03 Å), 2 Bi at 3.10 Å and 1 Te at 3.12 Å [SnSe₃Te, with angles of 89, 91, 92 and 178°]", "Te": "6 Sn (2 at 3.12 and 4 at 3.13 Å)", "Se1": "6 Sn (2 at 2.99 and 4 at 3.00 Å)", "Se2": "6 Sn (2 at 3.01 and 4 at 3.03 Å)"}, "lowest_mixture_of_other_formulas": [{"formula": "SnSe", "space_group": "Pnma", "share_of_atoms": 0.5, "formation_energy_eV_per_atom": -0.478, "structure_is_from": "the Materials Project"}, {"formula": "SnTe", "space_group": "Fm-3m", "share_of_atoms": 0.25, "formation_energy_eV_per_atom": -0.283, "structure_is_from": "the Materials Project"}, {"formula": "Bi", "share_of_atoms": 0.125}, {"formula": "Sn", "share_of_atoms": 0.125}], "energy_above_that_mixture_meV_per_atom": 95}, "structure": {"cell": {"a": 7.467, "b": 4.322, "c": 7.547, "beta": 109.17}, "sites": [["Bi", "1a", 0, 0, 0], ["Sn", "2m", 0.2653, 0, 0.7567], ["Sn", "2n", 0.2611, 0.5, 0.2504], ["Te", "1f", 0, 0.5, 0.5], ["Se", "1e", 0.5, 0.5, 0], ["Se", "1g", 0.5, 0, 0.5]], "relaxed_in": "r²SCAN+rVV10", "before_relaxation": {"source": "a calculated one from the Alexandria database", "space_group": "P2/m", "cell": {"a": 7.575, "b": 4.384, "c": 7.618, "beta": 109.52}, "sites": [["Bi", "1a", 0, 0, 0], ["Sn", "2m", 0.2659, 0, 0.7563], ["Sn", "2n", 0.2622, 0.5, 0.2513], ["Te", "1f", 0, 0.5, 0.5], ["Se", "1e", 0.5, 0.5, 0], ["Se", "1g", 0.5, 0, 0.5]]}}, "notes_on_the_results": {"notes": ["Through its 2 Te and 3 Se, Sn1 shares edges with 8 Sn, and corners with 9 Sn (Sn–Se/Te–Sn 91 to 180°). Through its 1 Te and 3 Se, Sn2 shares edges with 5 Sn, and corners with 10 Sn (Sn–Se/Te–Sn 91 to 180°). That count leaves out Bi.", "The formation energy is relative to rhombohedral Bi, grey Sn, trigonal Te and trigonal Se.", "No lower state came from starting with parallel or opposed spins."], "on_the_method": {"known_error": "On compounds with a large volume per atom in our tests, it missed measured formation enthalpies by 0.06 eV per atom and volumes by 1.7% on average. Its competing phases and elements may have used any of our builds. Put on one zero, their energies agreed within 0.13 meV per atom in nine of ten, but about one magnetic run in fifty ended in another state."}}, "run_times": {"relaxation_and_ground_state": ["The learned potential PET-MAD, first guess at the structure, which DFT may not use (8 atoms): 10 s on 4 vCPUs (Intel Xeon).", "r²SCAN+rVV10 single point, 2 runs (8 atoms): 10 s (128 k-points, light settings) and 16 s (48 k-points, spin-polarised) on 4 vCPUs (AMD EPYC).", "r²SCAN+rVV10 single point, 7 runs: from 8 s (8 atoms, 128 k-points, spin-polarised, light settings) to 14 s (16 atoms, 64 k-points, spin-polarised, light settings) on 16 vCPUs (AMD EPYC), summing to 76 s.", "r²SCAN+rVV10 relaxation, 2 runs (8 atoms): 13 s (168 k-points, 4 steps) and 18 s (384 k-points, 5 steps) on 16 vCPUs (AMD EPYC).", "r²SCAN+rVV10 single point with band energies (8 atoms, 224 k-points, bands at 297 k-points): 17 s on 16 vCPUs (AMD EPYC).", "r²SCAN+rVV10 single point with density of states (8 atoms, 80 k-points, 640-point k-mesh for the density of states): 9 s on 16 vCPUs (AMD EPYC).", "r²SCAN+rVV10+SOC single point with density of states (8 atoms, 80 k-points, 640-point k-mesh for the density of states): 28 s on 16 vCPUs (AMD EPYC).", "Together these used 45 vCPU-minutes."]}}